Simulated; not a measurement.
{"formula": "AcAgO2", "space_group": "P6_3/mmc", "property": "relaxed structure and formation energy", "method": {"name": "r²SCAN", "program": "dft", "known_error": "On oxides and halides in our tests, it missed measured formation enthalpies by 0.07 eV per atom and volumes by 1% on average."}, "notes": ["A learned potential took the relaxation's first steps, and DFT finished it. No distortion of lower symmetry was looked for, except any that an order of spins or orbitals brings, so the crystal may be unstable against one.", "The values with spin–orbit coupling rest on a further run, with no atom moved. All the others leave it out.", "The hull is built from a list of measured and predicted phases of these elements, in the same method. Most of those were relaxed by a learned potential and then loosely by DFT, which in a few left the potential's cell as it was.", "In our tests the cohesive energies of 22 transition metals missed by 0.4 eV per atom on average, and a compound carries its elements' errors in proportion.", "The formation energy is relative to fcc Ag, fcc Ac and O₂ molecules.", "Actinium has no stable isotope, so this crystal is radioactive.", "r²SCAN puts Cu's and Ag's filled d levels too high, so such a compound's gap is typically 0.8 to 1.5 eV too narrow, and can close.", "With spin–orbit coupling a gap in r²SCAN is usually too narrow, so it needn't be nearer the real one than the gap without."], "values": {"formation_energy_eV_per_atom": -2.32, "energy_above_hull_meV_per_atom": 47, "cohesive_energy_eV_per_atom": 5.34, "band_gap_eV": 2.9, "gap_is_direct": false, "least_direct_gap_eV": 3.05, "density_g_per_cm3": 7.18, "volume_Å3_per_atom": 21.23, "magnetic_order": "none", "formation_energy_with_spin_orbit_eV_per_atom": -2.317, "band_gap_with_spin_orbit_eV": 2.77, "least_direct_gap_with_spin_orbit_eV": 2.92, "dimensions_of_bonding": 3, "is_polar": false, "nearest_neighbours_Å": {"Ag–O": 2.03, "Ac–O": 2.53}, "neighbours": {"Ag": "2 O at 2.03 Å (180° apart)", "Ac": "6 O at 2.53 Å", "O": "1 Ag at 2.03 Å and 3 Ac at 2.53 Å"}, "shortest_distances_of_other_pairs_Å": {"Ag–Ac": 3.84, "Ag–Ag": 3.99, "Ac–Ac": 3.99}, "lowest_mixture_of_other_formulas": [{"formula": "Ac2AgO4", "space_group": "I4/mmm", "share_of_atoms": 0.875, "formation_energy_eV_per_atom": -2.705, "structure_is_from": "Alexandria"}, {"formula": "Ag", "share_of_atoms": 0.125}], "energy_above_that_mixture_meV_per_atom": 47}, "structure": {"cell": {"a": 3.991, "c": 12.311}, "sites": [["Ag", "2c", "1/3", "2/3", 0.25], ["Ac", "2a", 0, 0, 0], ["O", "4f", "1/3", "2/3", 0.0848]], "relaxed_in": "r²SCAN", "before_relaxation": {"source": "a guess, made by putting other elements into another crystal's structure, and relaxing or resizing it with learned potentials", "space_group": "P6_3/mmc", "cell": {"a": 3.978, "c": 12.277}, "sites": [["Ag", "2c", "1/3", "2/3", 0.25], ["Ac", "2a", 0, 0, 0], ["O", "4f", "1/3", "2/3", 0.084]]}}, "notes_on_the_results": {"notes": ["Through its 6 O, Ac shares edges with 6 Ac. That count leaves out Ag.", "Another structure of this formula, one built by analogy with a form of LaAgO₂, in space group R-3m, is level with the crystal, and has nearly the same volume.", "The relaxed crystal is itself among the listed phases, one built by analogy with a form of LaAgO₂.", "No moments survive from a start with parallel spins.", "The band gap is indirect, from M to Γ. The least direct gap lies at Γ."]}, "run_times": {"relaxation_and_ground_state": ["The learned potential PET-MAD, first guess at the structure, which DFT may not use (8 atoms): 6 s on 4 vCPUs (AMD EPYC).", "r²SCAN single point, 3 runs (8 atoms): from 5 s (50 k-points) to 25 s (72 k-points, spin-polarised) on 4 vCPUs (Intel Xeon), summing to 40 s.", "r²SCAN relaxation (8 atoms, 72 k-points, 6 steps): 41 s on 4 vCPUs (Intel Xeon).", "r²SCAN single point with band energies, 2 runs (8 atoms, 72 k-points): 8 s (bands at 63 k-points) and 8 s (bands at 18 k-points) on 4 vCPUs (AMD EPYC).", "r²SCAN+SOC single point with band energies (8 atoms, 50 k-points, bands at 9 k-points): 56 s on 4 vCPUs (Intel Xeon).", "r²SCAN+SOC single point with band energies (8 atoms, 50 k-points, with a search for the band edges over many further k-points): 26 s on 16 vCPUs (AMD EPYC).", "Together these used 18 vCPU-minutes."]}}